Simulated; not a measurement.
{"formula": "NaBa2LaF8", "space_group": "I-4m2", "property": "spin–orbit splittings at the band edges", "method": {"name": "r²SCAN with spin–orbit coupling", "program": "dft", "known_error": "In our tests on 11 semiconductors with no atom heavier than tellurium, r²SCAN's split-off energies were typically 5% under the measured ones (in Carrier and Wei, arXiv:cond-mat/0403409), while its gaps are usually too narrow, and its spin splittings have had only one test against measurement (Sakano et al., arXiv:1205.3005)."}, "notes": ["The bands, and so the gap, were made self-consistent with spin–orbit coupling, with no atom moved.", "Coordinates of k are in the reciprocal axes of the conventional cell.", "The remaining notes are on the crystal's structure and ground state.", "The gap of a halide in r²SCAN is typically 25 to 35% too narrow, by our tests."], "structure": {"cell": {"a": 5.976, "c": 11.861}, "sites": [["Na", "2a", 0, 0, 0], ["Ba", "2b", 0, 0, 0.5], ["Ba", "2c", 0, 0.5, 0.25], ["La", "2d", 0, 0.5, 0.75], ["F", "16j", 0.2315, 0.2609, 0.8698]], "relaxed_in": "r²SCAN", "starting_structure": "a calculated one from the Alexandria database"}, "values": {"r²SCAN_gap_without_the_coupling_eV": 7.41, "r²SCAN_gap_with_the_coupling_eV": 7.35, "valence_top_at": "near k = (0.49, 0.02, 0.51)", "conduction_bottom_at": "near k = (0.54, 0, 0.21)", "valence_spin_splitting_meV": 2, "valence_spin_splitting_coefficient_α_eV_Å": 0.05, "conduction_spin_splitting_meV": 12, "conduction_spin_splitting_coefficient_α_eV_Å": "under 0.05"}, "ground_state": {"method": "r²SCAN", "program": "dft", "energy_above_hull_meV_per_atom": 44, "magnetic_order": "none"}, "notes_on_the_results": {"notes": ["Without the coupling, neither edge is a threefold level that lies clear of the other bands, so no split-off energy is given.", "Spins at the valence edge: the band's two branches lie 2.3 meV apart. The edge lies 0.025 Å⁻¹ from the zone-boundary point k = (0.5, 0, 0.5), where time reversal makes them meet, and under 1 meV higher than the band there. Near that point they part by 2αk, with a linear coefficient α of 0.05 eV Å along [0 1 0], under 0.05 roughly along [1 0 −3], and next to nothing at right angles to both. The spins keep mostly to one axis, roughly along [1 0 0]. Their component along it makes up 90% of their squared length, with each direction of k weighted by its splitting squared. The points that are equivalent to it, or nearly, have other axes, and over them all the share is 48%. Rashba's pattern makes up 54% of the spins' squared length, with the same weights.", "Spins at the conduction edge: the band's two branches lie 12 meV apart. The edge lies 0.161 Å⁻¹ from the zone-boundary point k = (0.5, 0, 0.5), where time reversal makes them meet, and 3.9 meV lower than the band there. Near that point they have no splitting that is linear in k, or one with a coefficient under 0.05 eV Å. The fit gives about 0.047, which is too small to be resolved here."]}, "run_times": {"this_property": ["r²SCAN+SOC single point with band energies (12 atoms, 75 k-points, with a search for the band edges over many further k-points): 48 s on 16 vCPUs (Intel Xeon)."]}}